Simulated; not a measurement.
{"formula": "RbFeS2", "space_group": "Immm", "property": "dielectric response", "method": {"name": "r²SCAN+rVV10 finite displacements for the vibrations and the Born charges, by forces and Berry phases, and HSE06 perturbation theory for the electronic permittivity, at 0 K, in its magnetic order", "program": "dft", "known_error": "In our tests of this method on magnetic insulators in which HSE06 gave a value, most of them with a U, the electronic permittivity was typically 5% from the measured one (12 crystals, whose mean errors reached 10%), and the static one typically 7% (15, many measured at room temperature, whose mean errors reached 21%)."}, "notes": ["Perturbation theory here doesn't take r²SCAN with spin, so the electronic permittivity is HSE06's, on the same structure.", "The indices and the reflectance, at normal incidence, hold well below the gap and above the vibrations, and the polarisability is by Clausius and Mossotti's relation. A single permittivity is a mean over directions, and the single index and the reflectance follow from the mean electronic permittivity. The principal indices are listed lowest first, and the birefringence is their spread.", "Tensors have x along a and y in the plane of a and b, and a Born tensor is that of the atom at its site's listed position, with a row for each direction of the field. An element's sites are numbered in the structure's order.", "The listed frequencies are harmonic, at Γ and transverse, with each degenerate set given once, and a negative one is imaginary. Stability away from Γ wasn't calculated.", "The remaining notes are on the crystal's structure and ground state.", "A real form can lie above another if it is made at high pressure or temperature. DFT can also misrank two forms, as r²SCAN puts rutile above anatase, and hcp Co above bcc.", "Without a U, the gap in r²SCAN+rVV10 of a compound with moments on an open d shell can be several times too narrow.", "r²SCAN+rVV10 can choose the wrong magnetic order, or give one to a crystal that really has none."], "caution": "Some of these results are doubtful; see the notes after them.", "values": {"static_permittivity": 7.96, "electronic_permittivity": 4.53, "ionic_permittivity": 3.43, "refractive_index": 2.13, "principal_refractive_indices": [1.911, 2.007, 2.434], "birefringence": 0.523, "reflectance_below_the_gap": 0.13, "electronic_polarisability_Å3_per_formula_unit": 13.4, "static_permittivity_tensor": [[9.34, 0, 0], [0, 7.45, 0], [0, 0, 7.11]], "electronic_permittivity_tensor": [[5.93, 0, 0], [0, 4.03, 0], [0, 0, 3.65]], "born_charges_e": [{"site": "Rb", "mean": 1.33, "tensor": [[1.3, 0, 0], [0, 1.37, 0], [0, 0, 1.32]]}, {"site": "Fe", "mean": 1.48, "tensor": [[2.58, 0, 0], [0, 0.99, 0], [0, 0, 0.88]]}, {"site": "S1", "mean": -1.41, "tensor": [[-1.9, 0, 0], [0, -1.91, 0], [0, 0, -0.42]]}, {"site": "S2", "mean": -1.41, "tensor": [[-1.98, 0, 0], [0, -0.45, 0], [0, 0, -1.79]]}], "infrared_active_frequencies_cm-1": [72, 78, 82, 153, 165, 290, 316, 384, 388], "permittivity_that_each_adds": [1.03, 1.01, 0.58, 0.01, 0.0, 0.0, 0.55, 0.11, 0.13], "other_optical_frequencies_cm-1": [-13, 64, 75, 86, 119, 139, 169, 246, 303, 304, 367, 398], "highest_polar_longitudinal_frequency_cm-1": 406}, "structure": {"cell": {"a": 5.386, "b": 6.854, "c": 11.232}, "sites": [["Rb", "4i", 0, 0, 0.3282], ["Fe", "4e", 0.2492, 0, 0], ["S", "4g", 0, 0.257, 0], ["S", "4j", 0.5, 0, 0.1583]], "relaxed_in": "r²SCAN+rVV10", "starting_structure": "a calculated one from the Materials Project"}, "ground_state": {"method": "r²SCAN+rVV10", "program": "dft", "energy_above_hull_meV_per_atom": 8, "magnetic_order": "antiferromagnetic"}, "notes_on_the_results": {"notes": ["Of the 3.43 that the ions add to the mean permittivity, 1.03 comes from the vibration at 72 cm⁻¹ (kinetic energy 57% Rb, 28% S and 15% Fe), 1.01 from that at 78 cm⁻¹ (55% Rb, 25% Fe and 20% S) and 0.58 from that at 82 cm⁻¹ (58% Rb, 22% Fe and 20% S).", "The lowest optical vibration's kinetic energy is 64% S and 36% Rb, and the highest one's 57% S and 43% Fe.", "The lowest frequency is too near zero to tell whether the crystal would distort, since for such a vibration a real one under 20 cm⁻¹ can't be told from an imaginary one.", "By site, the lowest vibration's kinetic energy is 36% Rb, 36% S1 and 28% S2.", "Where the gap without exact exchange is narrow or closed, as it is here, HSE06's electronic permittivity can be far off.", "Whether it has a gap depends on its magnetic state, since it is a metal in at least one other that was tried.", "The structure's symmetry forbids piezoelectricity.", "For comparison, the crystal was relaxed again and calculated wholly in PBEsol, with a U of 3.5 eV on Fe, without dispersion forces. Its volume there is 1.8% larger. Its gap on the k-mesh is then 1.22 eV. That gives a mean electronic permittivity of 5.53 and no firm static one, with the lowest vibration at 23i cm⁻¹. That relaxation, and any run in PBEsol with phonons or Berry phases, count in this record's times, but not in its values.", "The remaining notes are on the crystal's structure and ground state.", "The crystal lies 8 meV per atom above another structure of this formula, one from the Materials Project in space group C2/c."]}, "run_times": {"this_property": ["r²SCAN+rVV10 finite-difference Γ-point phonons with their ground state (8 atoms, 120 k-points, spin-polarised): 1.9 min on 16 vCPUs (AMD EPYC).", "r²SCAN+rVV10 single point with Berry-phase polarisation, 13 runs (8 atoms, 7×7×7 k-mesh, spin-polarised): 7 to 29 s each on 16 vCPUs, summing to 3.6 min.", "HSE06 single point (8 atoms, 48 k-points, spin-polarised): 30 s on 16 vCPUs (AMD EPYC).", "HSE06 DFPT permittivity and Born charges with their ground state (8 atoms, 48 k-points, further k-points of its own for the field's response, spin-polarised): 2.4 min on 32 vCPUs (AMD EPYC).", "PBEsol+U single point, 2 runs (8 atoms, spin-polarised): 8 s (48 k-points) and 19 s (240 k-points) on 4 vCPUs (AMD EPYC).", "PBEsol+U relaxation (8 atoms, 48 k-points, spin-polarised, 6 steps): 17 s on 4 vCPUs (AMD EPYC).", "PBEsol+U single point with band energies, 3 runs (8 atoms, 240 k-points, spin-polarised): from 18 s (bands at 11 k-points) to 30 s (bands at 63 k-points) on 4 vCPUs (AMD EPYC), summing to 71 s.", "PBEsol+U DFPT Γ-point phonons, permittivity and Born charges with their ground state (8 atoms, 120 k-points, further k-points of its own for the field's response, spin-polarised): 61 s on 16 vCPUs (AMD EPYC).", "Together these used 3.3 vCPU-hours."]}}